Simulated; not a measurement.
{"formula": "Li2PdTeO6", "space_group": "Pnn2", "property": "spin–orbit splittings at the band edges", "method": {"name": "r²SCAN with spin–orbit coupling", "program": "dft", "known_error": "In our tests on 11 semiconductors with no atom heavier than tellurium, r²SCAN's split-off energies were typically 5% under the measured ones (in Carrier and Wei, arXiv:cond-mat/0403409), while its gaps are usually too narrow, and its spin splittings have had only one test against measurement (Sakano et al., arXiv:1205.3005)."}, "notes": ["The bands, and so the gap, were made self-consistent with spin–orbit coupling, with no atom moved.", "Coordinates of k are in the reciprocal axes of the conventional cell.", "The remaining notes are on the crystal's structure and ground state.", "In our tests on compounds of Rh, Ir, Pd, Pt or Au with oxygen or a halogen, the gap in r²SCAN was typically 30 to 50% narrower than HSE06's, which may itself be too wide."], "caution": "Some of these results are doubtful; see the notes after them.", "structure": {"cell": {"a": 4.824, "b": 5.139, "c": 8.337}, "sites": [["Li", "2a", 0, 0, 0], ["Li", "2b", 0, 0.5, 0.3966], ["Pd", "2a", 0, 0, 0.6033], ["Te", "2b", 0, 0.5, 0.7891], ["O", "4c", 0.2055, 0.334, 0.6148], ["O", "4c", 0.2102, 0.821, 0.7768], ["O", "4c", 0.2453, 0.3333, 0.9403]], "relaxed_in": "r²SCAN", "starting_structure": "a calculated one from the Open Quantum Materials Database"}, "values": {"r²SCAN_gap_without_the_coupling_eV": 1.83, "r²SCAN_gap_with_the_coupling_eV": 1.84, "valence_top_at": "near k = (0.46, 0.5, 0.5)", "conduction_bottom_at": "near k = (0.21, 0.5, 0.5)", "valence_spin_splitting_meV": 7, "valence_spin_splitting_coefficient_α_eV_Å": 0.06, "conduction_spin_splitting_meV": 6}, "ground_state": {"method": "r²SCAN", "program": "dft", "energy_above_hull_meV_per_atom": 5, "magnetic_order": "none"}, "notes_on_the_results": {"notes": ["r²SCAN's gap with the coupling, 1.84 eV, is well under HSE06's with spin–orbit coupling, 3.19, which can make the spin splittings many times too large.", "Without the coupling, neither edge is a threefold level that lies clear of the other bands, so no split-off energy is given.", "Spins at the valence edge: the band's two branches lie 6.8 meV apart. The edge lies 0.054 Å⁻¹ from the zone-boundary point k = (0.5, 0.5, 0.5), where time reversal makes them meet, and 1.4 meV higher than the band there. Near that point they part by 2αk, with a linear coefficient α of 0.06 eV Å along [1 0 0] and next to nothing across it. The spins keep mostly to one axis, along [0 1 0]. Their component along it makes up 100% of their squared length, with each direction of k weighted by its splitting squared. Rashba's pattern makes up 46% of the spins' squared length, with the same weights.", "Spins at the conduction edge: the band's two branches lie 6.0 meV apart. The edge is a valley away from the k-points at which time reversal makes them meet, so it has no linear coefficient.", "The remaining notes are on the crystal's structure and ground state.", "The crystal lies 5 meV per atom above another structure of this formula, one from our own calculations in space group R3."]}, "run_times": {"this_property": ["r²SCAN+SOC single point with band energies (20 atoms, 48 k-points, with a search for the band edges over many further k-points): 65 s on 16 vCPUs (Intel Xeon)."]}}